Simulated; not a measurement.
{"formula": "HgGa2S4", "space_group": "I-4", "property": "relaxed structure and ground state", "method": {"name": "vdW-DF3-opt2", "program": "VASP 6.6.1", "in_general": "The crystal is relaxed with density functional theory in VASP, a plane-wave PAW code, using vdW-DF3-opt2, a nonlocal van der Waals functional, with spin. DFT starts from a learned potential's guess (PET-MAD or PET-OMat) where that lies near the starting structure, and from the starting structure too where the guess goes far. A few collinear magnetic orders are tried wherever a moment survives, and the relaxation keeps the starting symmetry unless such an order lowers it. All this is at 0 K, for perfectly ordered crystals, without zero-point energy, spin–orbit coupling or a Hubbard U. VASP gives the energies, forces and stresses, and our own optimiser moves the atoms and the cell, with the stress corrected for the finite cutoff."}, "structure": {"cell": {"a": 5.541, "c": 10.28}, "sites": [["Hg", "2a", 0, 0, 0], ["Ga", "2b", 0, 0, 0.5], ["Ga", "2c", 0, 0.5, 0.25], ["S", "8g", 0.2237, 0.2354, 0.64]], "relaxed_in": "vdW-DF3-opt2", "starting_structure": "a measured one from the Crystallography Open Database", "before_relaxation": {"space_group": "I-4", "cell": {"a": 5.511, "c": 10.239}, "sites": [["Hg", "2a", 0, 0, 0], ["Ga", "2b", 0, 0, 0.5], ["Ga", "2c", 0, 0.5, 0.25], ["S", "8g", 0.2282, 0.2325, 0.6374]]}}, "values": {"volume_Å3_per_atom": 22.55, "density_g_per_cm3": 4.93, "formation_energy_eV_per_atom": -0.574, "band_gap_eV": 1.5, "least_direct_gap_eV": 1.5, "magnetic_order": "none"}, "measured": ["Measured at an unlisted temperature: a = 5.511 Å and c = 10.239 Å (Schwer and Krämer, Zeitschrift für Kristallographie 190, 103, 1990; COD 8104319). The relaxed volume is 1.5% larger. In the measured cell, the relaxed fractional coordinates put every atom within 0.04 Å of its measured place."], "notes_on_the_results": {"notes": ["Relaxed HgGa₂S₄: space group I-4, 7 atoms in the primitive cell, 22.55 Å³ per atom, 4.93 g/cm³", "Neighbours: Hg has 4 S at 2.56 Å [HgS₄ tetrahedron]. Ga1 has 4 S at 2.30 Å [GaS₄ tetrahedron, angles 103 to 113°]. Ga2 has 4 S at 2.31 Å [GaS₄ tetrahedron, angles 104 to 121°]. S has 2 Ga at 2.30 and 2.31 Å (110° apart) and 1 Hg at 2.56 Å. The shortest Hg–Ga distance is 3.78 Å and Ga–Ga 3.78 Å.", "Formation energy: −0.574 eV per atom, from bcc Hg (space group Im-3m; vdW-DF3-opt2 puts this form 17 meV per atom lower than α-Hg), α-Ga (space group Cmce) and orthorhombic S₈ (space group Fddd).", "Magnetism: no moments survive from a start with parallel spins.", "Band gap (vdW-DF3-opt2): 1.50 eV, direct, at Γ."]}, "run_times": {"this_calculation": ["VASP, vdW-DF3-opt2 single point, 2 runs (7 atoms): 28 s (32 k-points, spin-polarised, light settings) and 37 s (128 k-points) on 16 vCPUs (Intel Xeon).", "The learned potential PET-OMat, finite-difference Hessian to precondition DFT's relaxation (7 atoms): 10 s on 4 vCPUs (Intel Xeon).", "VASP, vdW-DF3-opt2 relaxation (7 atoms, 32 k-points, 3 steps): 66 s on 16 vCPUs (Intel Xeon).", "VASP, vdW-DF3-opt2 single point with band energies (7 atoms, 4×4×4 k-mesh, bands at 83 k-points): 54 s on 16 vCPUs (AMD EPYC).", "Together these used 50 vCPU-minutes."]}}